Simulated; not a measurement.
{"material": "amorphous Mg₀.₇Ga₀.₃O₁.₁₅ on 3C-SiC", "family": "amorphous insulators on silicon, germanium and other cubic channels", "design": {"channel": "3C-SiC", "host": "Mg", "guest": "Ga", "share": 0.3, "nitrogen": 0}, "what": "one cell of amorphous Mg₀.₇Ga₀.₃O₁.₁₅", "formula": "Ga18Mg42O69", "method": "Quenched from the melt with the learned potential PET-MAD, which also gave the vibrations, and relaxed with its cell in r²SCAN (our DFT code). The gap with vibrations is from one snapshot, so its difference from the gap at rest is noisy. A gap is at Γ. It passes over one filled level for every 20 anions, and up to as many empty ones that are spread over fewer than ten atoms. The optical permittivity is from r²SCAN in VASP.", "check_against_measurements": {"summary": "This method failed its check, against internal photoemission from one group on 12 channels and photoemission from seven groups on silicon. Between channels, a change in the insulator's conduction edge over the channel's valence edge was 0.68 eV off (root mean square), where 0.5 was allowed and predicting no change gives 0.70. A change of insulator was 0.69 eV off for electrons, against 0.64, and 0.87 for holes, against 0.92. Without silica, both were about twice as far off as predicting no change. Against internal photoemission, the conduction edges of insulators other than silica lay 0.5 eV too low on silicon, on average, and 0.5 eV too high on germanium. Barriers for holes were 0.7 eV too high on average, and Al₂O₃'s and HfO₂'s on silicon 0.9 to 2.3 eV too high. Nine of the alloy channels weren't compared, SiGe among them. The channel's gap, which the barrier for electrons subtracts, is unchecked, as are the density, the permittivity and the bonds.", "properties": {}}, "caveats": ["By our own rule, a cell is partly crystallised if its cations' strongest Bragg peak is over half a perfect crystal's. Glassy ones have 0.15 to 0.4 of it, and some lie between.", "The hybrid's gaps of these glasses can miss those of real films by about 2 eV either way. Silica's is 9.9 eV against a measured 8.9 (Afanas'ev and Stesmans, 2000)."], "quench_ps": 13.8, "partly_crystallised": false, "density_g_cm3": 3.697, "optical_permittivity_zz": 3.047, "gap_ev": {"r2scan": 3.107, "hse06": 4.143, "dielectric_dependent_pbe0": 5.632, "dielectric_dependent_pbe0_with_vibrations": 5.338}, "cations": {"Ga": {"anions_around": 4.111, "median_bond_angstrom": 1.865}, "Mg": {"anions_around": 4.738, "median_bond_angstrom": 2.036}}, "largest_force_left_ev_angstrom": 0.032, "structure_from_learned_potential": {"lattice_angstrom": [[11.561, 0.0, 0.0], [0.0, 11.561, 0.0], [0.0, 0.0, 11.561]], "sites_fractional": [["O", 0.4041, 0.6127, 0.6338], ["O", 0.599, 0.4416, 0.7782], ["Ga", 0.2924, 0.7246, 0.6595], ["O", 0.5503, 0.7797, 0.4739], ["O", 0.8812, 0.2248, 0.8411], ["Mg", 0.613, 0.4599, 0.161], ["O", 0.3557, 0.4644, 0.8741], ["Mg", 0.3662, 0.1562, 0.2225], ["O", 0.7563, 0.9353, 0.4102], ["Ga", 0.5727, 0.1303, 0.631], ["O", 0.5957, 0.9865, 0.5725], ["Mg", 0.8644, 0.518, 0.3202], ["O", 0.4206, 0.2098, 0.8873], ["Ga", 0.478, 0.1216, 0.0163], ["O", 0.8749, 0.91, 0.1973], ["Ga", 0.3796, 0.0848, 0.7858], ["O", 0.4914, 0.4522, 0.4978], ["Mg", 0.5981, 0.3056, 0.8787], ["Mg", 0.9568, 0.5487, 0.8776], ["O", 0.2274, 0.5802, 0.1591], ["Ga", 0.637, 0.2114, 0.1669], ["Ga", 0.4902, 0.3869, 0.3489], ["Ga", 0.0415, 0.6329, 0.1092], ["Ga", 0.2949, 0.324, 0.9065], ["O", 0.0011, 0.6024, 0.2579], ["O", 0.0535, 0.7894, 0.3792], ["Mg", 0.3993, 0.1585, 0.4591], ["O", 0.2371, 0.311, 0.0535], ["O", 0.4837, 0.2369, 0.1287], ["Mg", 0.8248, 0.6543, 0.5246], ["Ga", 0.6829, 0.7611, 0.8404], ["O", 0.6763, 0.3152, 0.041], ["O", 0.3731, 0.2813, 0.343], ["O", 0.8319, 0.9863, 0.9734], ["O", 0.8206, 0.4737, 0.9394], ["O", 0.6474, 0.1678, 0.7712], ["Mg", 0.0041, 0.3187, 0.7776], ["O", 0.6298, 0.0785, 0.0389], ["Mg", 0.9495, 0.871, 0.0234], ["Ga", 0.7854, 0.5913, 0.049], ["Mg", 0.4707, 0.5658, 0.7971], ["Mg", 0.219, 0.5343, 0.8059], ["O", 0.3664, 0.865, 0.6296], ["Mg", 0.5444, 0.6213, 0.5338], ["Mg", 0.2131, 0.826, 0.3431], ["Mg", 0.3227, 0.4998, 0.541], ["Mg", 0.1502, 0.0683, 0.3821], ["O", 0.5817, 0.2051, 0.4894], ["O", 0.223, 0.065, 0.7551], ["O", 0.9284, 0.2435, 0.1008], ["O", 0.2491, 0.9022, 0.9352], ["O", 0.0628, 0.6462, 0.7999], ["O", 0.4836, 0.9742, 0.8308], ["Mg", 0.2701, 0.7332, 0.0931], ["Ga", 0.0414, 0.8328, 0.5327], ["Mg", 0.2128, 0.3269, 0.3675], ["O", 0.6306, 0.3362, 0.2861], ["O", 0.2153, 0.194, 0.4899], ["O", 0.6294, 0.6001, 0.0607], ["O", 0.5348, 0.7287, 0.7943], ["Mg", 0.146, 0.7677, 0.8829], ["O", 0.3271, 0.7154, 0.4008], ["Mg", 0.9803, 0.122, 0.5419], ["O", 0.147, 0.7191, 0.5876], ["Mg", 0.6817, 0.0038, 0.8808], ["Mg", 0.6154, 0.4108, 0.6093], ["Mg", 0.6688, 0.7949, 0.3521], ["O", 0.4663, 0.0467, 0.3299], ["Mg", 0.2455, 0.0073, 0.5951], ["Mg", 0.6168, 0.0459, 0.4052], ["O", 0.897, 0.7986, 0.5964], ["Ga", 0.4027, 0.8418, 0.4672], ["O", 0.9306, 0.466, 0.7276], ["O", 0.8102, 0.6685, 0.826], ["O", 0.1982, 0.1045, 0.225], ["O", 0.2803, 0.857, 0.201], ["O", 0.3811, 0.0319, 0.0926], ["O", 0.2824, 0.9519, 0.4369], ["O", 0.4225, 0.7494, 0.0357], ["Mg", 0.9103, 0.3945, 0.5543], ["O", 0.0847, 0.0708, 0.0034], ["Mg", 0.9192, 0.1248, 0.972], ["Mg", 0.0954, 0.6021, 0.4011], ["Mg", 0.0541, 0.5692, 0.645], ["Mg", 0.7603, 0.5131, 0.7576], ["O", 0.4799, 0.5139, 0.2541], ["O", 0.8679, 0.3593, 0.387], ["O", 0.1949, 0.4686, 0.6467], ["O", 0.8913, 0.7041, 0.0713], ["Ga", 0.7989, 0.2035, 0.7062], ["Mg", 0.9161, 0.7581, 0.2757], ["O", 0.7886, 0.6764, 0.3585], ["Ga", 0.1667, 0.437, 0.122], ["O", 0.0817, 0.9854, 0.5451], ["O", 0.7296, 0.1292, 0.2787], ["Ga", 0.5686, 0.7442, 0.0806], ["O", 0.231, 0.4926, 0.4], ["O", 0.012, 0.2687, 0.6149], ["O", 0.963, 0.5543, 0.5005], ["Ga", 0.1375, 0.9978, 0.8707], ["Mg", 0.1794, 0.2905, 0.6361], ["O", 0.7589, 0.3224, 0.6034], ["Ga", 0.831, 0.3595, 0.0518], ["O", 0.6964, 0.5697, 0.5971], ["O", 0.4088, 0.135, 0.636], ["Mg", 0.3341, 0.5816, 0.2944], ["O", 0.1694, 0.3057, 0.8114], ["Mg", 0.9251, 0.78, 0.7634], ["Mg", 0.7234, 0.941, 0.1018], ["Mg", 0.4003, 0.8247, 0.8878], ["Mg", 0.538, 0.8747, 0.687], ["Mg", 0.2218, 0.9787, 0.0985], ["Mg", 0.1173, 0.2037, 0.114], ["O", 0.1034, 0.3388, 0.2364], ["Mg", 0.9518, 0.2678, 0.2772], ["O", 0.972, 0.1132, 0.3625], ["O", 0.661, 0.8319, 0.9816], ["Mg", 0.7248, 0.274, 0.4172], ["Ga", 0.852, 0.0191, 0.3117], ["O", 0.5963, 0.8448, 0.2053], ["O", 0.8327, 0.086, 0.6082], ["O", 0.1041, 0.7665, 0.0514], ["Mg", 0.7672, 0.9336, 0.5891], ["O", 0.0243, 0.8857, 0.8478], ["O", 0.0572, 0.501, 0.0162], ["O", 0.7995, 0.4754, 0.1661], ["O", 0.7126, 0.8889, 0.749], ["O", 0.2887, 0.6982, 0.8176], ["Mg", 0.4384, 0.9238, 0.2102]]}, "structure_after_r2scan": {"lattice_angstrom": [[11.399, 0.201, -0.354], [0.201, 11.415, 0.154], [-0.354, 0.154, 11.685]], "sites_fractional": [["O", 0.4033, 0.611, 0.6179], ["O", 0.6041, 0.4661, 0.7956], ["Ga", 0.2874, 0.7195, 0.6504], ["O", 0.5313, 0.7781, 0.4521], ["O", 0.8771, 0.2128, 0.8345], ["Mg", 0.6474, 0.5327, 0.2838], ["O", 0.3828, 0.445, 0.8941], ["Mg", 0.3562, 0.1721, 0.199], ["O", 0.7493, 0.9359, 0.3889], ["Ga", 0.5643, 0.1332, 0.6041], ["O", 0.5856, 0.985, 0.5487], ["Mg", 0.9127, 0.5061, 0.3427], ["O", 0.4254, 0.2067, 0.8865], ["Ga", 0.4971, 0.1198, 0.0181], ["O", 0.8688, 0.9148, 0.1838], ["Ga", 0.3885, 0.0943, 0.7755], ["O", 0.4776, 0.4021, 0.5429], ["Mg", 0.5521, 0.3699, 0.9217], ["Mg", 0.961, 0.5583, 0.8887], ["O", 0.2422, 0.566, 0.1655], ["Ga", 0.6384, 0.2622, 0.183], ["Ga", 0.4941, 0.3631, 0.3922], ["Ga", 0.0547, 0.6269, 0.1268], ["Ga", 0.302, 0.3098, 0.9301], ["O", 0.0255, 0.6144, 0.2793], ["O", 0.038, 0.8213, 0.3766], ["Mg", 0.3763, 0.1333, 0.4337], ["O", 0.248, 0.2912, 0.0749], ["O", 0.4907, 0.242, 0.1205], ["Mg", 0.8177, 0.6542, 0.5255], ["Ga", 0.6891, 0.7628, 0.8371], ["O", 0.6807, 0.3182, 0.0414], ["O", 0.3643, 0.2843, 0.3352], ["O", 0.842, 0.954, 0.9398], ["O", 0.8201, 0.4896, 0.9535], ["O", 0.6467, 0.1586, 0.7393], ["Mg", 0.0004, 0.316, 0.7923], ["O", 0.6408, 0.0614, 0.0047], ["Mg", 0.9464, 0.8484, 0.0354], ["Ga", 0.7923, 0.5759, 0.0851], ["Mg", 0.4654, 0.5838, 0.7898], ["Mg", 0.2284, 0.506, 0.8149], ["O", 0.3555, 0.8629, 0.6194], ["Mg", 0.5325, 0.613, 0.5111], ["Mg", 0.1944, 0.8535, 0.3149], ["Mg", 0.3243, 0.476, 0.5597], ["Mg", 0.1364, 0.0774, 0.37], ["O", 0.5789, 0.2061, 0.4634], ["O", 0.2255, 0.0888, 0.7459], ["O", 0.93, 0.2255, 0.0895], ["O", 0.2538, 0.8947, 0.9199], ["O", 0.0926, 0.6129, 0.818], ["O", 0.4875, 0.9699, 0.8125], ["Mg", 0.2799, 0.718, 0.0853], ["Ga", 0.0298, 0.8441, 0.534], ["Mg", 0.2048, 0.3329, 0.3798], ["O", 0.6338, 0.3624, 0.308], ["O", 0.1977, 0.1939, 0.4859], ["O", 0.6409, 0.5898, 0.1264], ["O", 0.5404, 0.7363, 0.7829], ["Mg", 0.1513, 0.7595, 0.8657], ["O", 0.2825, 0.7257, 0.401], ["Mg", 0.9808, 0.136, 0.5294], ["O", 0.1333, 0.7144, 0.5886], ["Mg", 0.6731, 0.0183, 0.8485], ["Mg", 0.6169, 0.4158, 0.6381], ["Mg", 0.6552, 0.7991, 0.3445], ["O", 0.4593, 0.054, 0.308], ["Mg", 0.2434, 0.0177, 0.5881], ["Mg", 0.6121, 0.0564, 0.3815], ["O", 0.8834, 0.8085, 0.5863], ["Ga", 0.3822, 0.8394, 0.4601], ["O", 0.9257, 0.4681, 0.738], ["O", 0.8299, 0.6846, 0.819], ["O", 0.1901, 0.0801, 0.2139], ["O", 0.2902, 0.8462, 0.1868], ["O", 0.3807, 0.0414, 0.0761], ["O", 0.2808, 0.9709, 0.4249], ["O", 0.4266, 0.7236, 0.015], ["Mg", 0.9109, 0.3971, 0.5705], ["O", 0.0889, 0.0672, 0.9813], ["Mg", 0.9142, 0.1048, 0.9618], ["Mg", 0.1193, 0.6322, 0.4291], ["Mg", 0.0541, 0.5668, 0.6597], ["Mg", 0.763, 0.5305, 0.7662], ["O", 0.4942, 0.5396, 0.3555], ["O", 0.888, 0.3467, 0.4064], ["O", 0.1982, 0.4523, 0.6555], ["O", 0.893, 0.6954, 0.1016], ["Ga", 0.7981, 0.1992, 0.6946], ["Mg", 0.9074, 0.7563, 0.2761], ["O", 0.7705, 0.6582, 0.35], ["Ga", 0.1733, 0.4229, 0.1346], ["O", 0.079, 0.9918, 0.5472], ["O", 0.7296, 0.1501, 0.2756], ["Ga", 0.5691, 0.7307, 0.0818], ["O", 0.2308, 0.493, 0.4165], ["O", 0.0097, 0.261, 0.636], ["O", 0.9631, 0.5569, 0.5072], ["Ga", 0.1417, 0.9997, 0.8481], ["Mg", 0.179, 0.2739, 0.6545], ["O", 0.756, 0.3292, 0.601], ["Ga", 0.8356, 0.3539, 0.0459], ["O", 0.6888, 0.5735, 0.5952], ["O", 0.4016, 0.1328, 0.6195], ["Mg", 0.3287, 0.5831, 0.3183], ["O", 0.1687, 0.3226, 0.8374], ["Mg", 0.8883, 0.8401, 0.7606], ["Mg", 0.7216, 0.9267, 0.0775], ["Mg", 0.4062, 0.8222, 0.8743], ["Mg", 0.5336, 0.877, 0.6714], ["Mg", 0.2267, 0.9733, 0.076], ["Mg", 0.1058, 0.1915, 0.1087], ["O", 0.1009, 0.3284, 0.2401], ["Mg", 0.9381, 0.2743, 0.2665], ["O", 0.9656, 0.1139, 0.3501], ["O", 0.6758, 0.7918, 0.9872], ["Mg", 0.7405, 0.2679, 0.4352], ["Ga", 0.846, 0.0226, 0.2969], ["O", 0.5915, 0.8466, 0.1906], ["O", 0.823, 0.0991, 0.5745], ["O", 0.1038, 0.7556, 0.0405], ["Mg", 0.7585, 0.9422, 0.5648], ["O", 0.0457, 0.8867, 0.793], ["O", 0.0537, 0.4936, 0.038], ["O", 0.8433, 0.4462, 0.1857], ["O", 0.7148, 0.8928, 0.7365], ["O", 0.3057, 0.6863, 0.8058], ["Mg", 0.4369, 0.9305, 0.2009]]}, "run_times": ["r²SCAN and HSE06 on the channel's crystal in our DFT code (8 atoms): 9 s on 16 vCPUs (AMD EPYC).", "melt, quench and vibrations of the glass with PET-MAD, 6 runs (129 atoms): 2,548 to 2,621 s each on 4 vCPUs (AMD EPYC).", "r²SCAN relaxation of the glass in our DFT code, 6 runs (129 atoms): 105 to 604 s each on 16 vCPUs (AMD EPYC, Intel Xeon).", "levels of the glass in our DFT code, once with HSE06 and twice with dielectric-dependent PBE0, 6 runs (129 atoms): 422 to 652 s each on 16 vCPUs (AMD EPYC, Intel Xeon).", "melt and quench of the insulator on the channel with PET-MAD, 10 runs (251 atoms): 547 to 1,607 s each on 16 vCPUs (AMD EPYC, Intel Xeon).", "r²SCAN relaxation of the stack in our DFT code, 10 runs (251 atoms): 83 to 375 s each on 16 vCPUs (AMD EPYC, Intel Xeon)."]}